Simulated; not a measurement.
{"formula": "Ti2OF5", "space_group": "P3_221", "property": "dielectric response", "method": {"name": "r²SCAN+U (U = 1.4 eV on Ti) finite displacements for the vibrations and the Born charges, by forces and Berry phases, and HSE06 perturbation theory for the electronic permittivity, at 0 K, in its magnetic order", "program": "dft", "known_error": "In our tests of this method on magnetic insulators in which HSE06 gave a value, most of them with a U, the electronic permittivity was typically 5% from the measured one (12 crystals, whose mean errors reached 10%), and the static one typically 7% (15, many measured at room temperature, whose mean errors reached 21%)."}, "notes": ["Perturbation theory here doesn't take r²SCAN with spin, so the electronic permittivity is HSE06's, on the same structure.", "The indices and the reflectance, at normal incidence, hold well below the gap and above the vibrations, and the polarisability is by Clausius and Mossotti's relation. A single permittivity is a mean over directions, and the single index and the reflectance follow from the mean electronic permittivity. The principal indices are listed lowest first, and the birefringence is their spread.", "Tensors have x along a and y in the plane of a and b, and a Born tensor is that of the atom at its site's listed position, with a row for each direction of the field. An element's sites are numbered in the structure's order.", "The listed frequencies are harmonic, at Γ and transverse, with each degenerate set given once, and a negative one is imaginary. Stability away from Γ wasn't calculated.", "The remaining notes are on the crystal's structure and ground state.", "In our tests on five chlorides and bromides, the gap in r²SCAN with a U was up to 1.5 eV too narrow. We have tested no fluoride, whose gap may be several eV too narrow.", "r²SCAN+U can choose the wrong magnetic order, or give one to a crystal that really has none.", "A U can give moments to a compound with one d electron that really has none, as it does the metal SrVO₃, and VO₂, whose ions really pair."], "caution": "Some of these results are doubtful; see the notes after them.", "values": {"static_permittivity": null, "electronic_permittivity": 4.14, "ionic_permittivity": null, "refractive_index": 2.03, "principal_refractive_indices": [1.889, 1.889, 2.297], "birefringence": 0.408, "reflectance_below_the_gap": 0.116, "electronic_polarisability_Å3_per_formula_unit": 13.7, "static_permittivity_tensor": null, "electronic_permittivity_tensor": [[3.57, 0, 0], [0, 3.57, 0], [0, 0, 5.28]], "born_charges_e": [{"site": "Ti", "mean": 3.16, "tensor": [[3.2, 0.49, 2.86], [0.85, 3.6, -1.44], [1.58, -1.6, 2.69]]}, {"site": "O", "mean": 1.01, "tensor": [[-0.77, 0, 0], [0, 1.65, -2.36], [0, -3.8, 2.15]]}, {"site": "F1", "mean": -1.62, "tensor": [[-0.67, 0, 0], [0, -1.47, 0.85], [0, 2.95, -2.71]]}, {"site": "F2", "mean": -1.6, "tensor": [[-0.51, 0.26, -0.05], [0.09, -2.03, 0.94], [0.15, 2.09, -2.27]]}, {"site": "F3", "mean": -1.26, "tensor": [[-0.69, 1.42, -1.36], [0.13, -2.94, 1.69], [-0.13, -0.27, -0.14]]}], "infrared_active_frequencies_cm-1": [-588, -434, 53, 83, 89, 107, 122, 124, 163, 180, 187, 187, 199, 225, 241, 261, 262, 277, 287, 287, 316, 332, 343, 361, 371, 393, 412, 438, 466, 480, 485, 491, 533, 551, 646], "permittivity_that_each_adds": null, "other_optical_frequencies_cm-1": [86, 114, 120, 182, 210, 288, 336, 400, 461, 470, 511], "highest_polar_longitudinal_frequency_cm-1": 681}, "structure": {"cell": {"a": 5.374, "c": 13.504}, "sites": [["Ti", "6c", 0.0156, 0.3227, 0.0788], ["O", "3a", 0.867, 0, "2/3"], ["F", "3b", 0.7703, 0, "1/6"], ["F", "6c", 0.1223, 0.681, 0.5067], ["F", "6c", 0.2372, 0.6831, 0.0039]], "relaxed_in": "r²SCAN+U (U = 1.4 eV on Ti)", "starting_structure": "a guess, made by putting other elements into another crystal's structure, and relaxing or resizing it with learned potentials"}, "ground_state": {"method": "r²SCAN+U", "program": "dft", "energy_above_hull_meV_per_atom": 21, "magnetic_order": "ferromagnetic", "kind_of_order_is_decided_in_this_method": false}, "notes_on_the_results": {"notes": ["For one entry of the Born tensor of the site O, r²SCAN+U gives −3.80 e and HSE06 gives −7.01 e. So large a difference is rare in our runs, and either calculation's Born charges may be far off, as may any figure that rests on them.", "The static permittivity is too unsure to count as a result. A vibration at Γ is imaginary, at 588i cm⁻¹, so in r²SCAN+U the crystal would distort, unless zero-point motion or heat holds it. The ions' response holds only at a minimum. Moving the atoms along the vibration at 588i cm⁻¹ would lower the space group to P3_2. From the electrons and the real vibrations alone, the static permittivity would be 9.74 in the plane of a and b and 12.1 along c, with a mean of 10.5. That leaves out a polar vibration that came out imaginary or at zero, so a real crystal's value may be far higher for a field along that vibration's dipole.", "The lowest optical vibration's kinetic energy is 60% O, 22% F and 18% Ti, and the highest one's 75% F and 25% Ti.", "By site, the lowest vibration's kinetic energy is 60% O, 18% Ti and 14% F1.", "Where the gap without exact exchange is narrow or closed, as it is here, HSE06's electronic permittivity can be far off.", "For comparison, the crystal was relaxed again and calculated wholly in PBEsol, with a U of 4 eV on Ti. Its volume there is 4.0% larger. Its gap on the k-mesh is then 1.12 eV. That gives a mean electronic permittivity of 4.51 and no firm static one, with the lowest vibration at 1094i cm⁻¹. That relaxation, and any run in PBEsol with phonons or Berry phases, count in this record's times, but not in its values.", "The remaining notes are on the crystal's structure and ground state.", "The search of magnetic orders also led to another form, with space group C2 and 13.80 Å³ per atom, which is 5 meV per atom lower.", "Another structure of this formula, one built by analogy with a form of V₂OF₅, in space group P2_1, lies 11 meV per atom below the crystal.", "The magnetic order is undecided, since the lowest states are too close to rank with confidence.", "The gap depends on the order: in r²SCAN+U and on the same k-points, another state, with opposed spins and no net moment, has no gap."]}, "run_times": {"this_property": ["r²SCAN+U finite-difference Γ-point phonons with their ground state (24 atoms, 72 k-points, spin-polarised): 20 min on 16 vCPUs (Intel Xeon).", "r²SCAN+U single point with Berry-phase polarisation, 25 runs (24 atoms, 147 k-points, spin-polarised): 24 s to 3.1 min each on 16 vCPUs, summing to 43 min.", "HSE06 single point (24 atoms, 36 k-points, spin-polarised): 2.9 min on 16 vCPUs (Intel Xeon).", "HSE06 DFPT permittivity and Born charges with their ground state (24 atoms, 36 k-points, further k-points of its own for the field's response, spin-polarised): 14 min on 32 vCPUs (Intel Xeon).", "PBEsol+U single point (24 atoms, 36 k-points, spin-polarised): 21 s on 4 vCPUs (Intel Xeon).", "PBEsol+U single point (24 atoms, 144 k-points, spin-polarised): 20 s on 16 vCPUs (Intel Xeon).", "PBEsol+U relaxation (24 atoms, 36 k-points, spin-polarised, 8 steps): 14 s on 16 vCPUs (Intel Xeon).", "PBEsol+U single point with band energies, 3 runs (24 atoms, 144 k-points, spin-polarised): from 31 s (bands at 12 k-points) to 41 s (bands at 37 k-points) on 16 vCPUs (Intel Xeon), summing to 1.8 min.", "PBEsol+U DFPT Γ-point phonons, permittivity and Born charges with their ground state (24 atoms, 72 k-points, 400-point k-mesh for the field's response in a reduced basis, spin-polarised): 44 min on 32 vCPUs (Intel Xeon).", "Together these used 49 vCPU-hours."]}}